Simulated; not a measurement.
{"step": "SiFN(CH3)2* → SiN(CH3)2* + F*", "face": "δ-Ni₂Si(100)", "about": "Part of a network of reactions for the thermal atomic layer deposition of Ni2Si on itself. The slab was cut from the crystal at rev-vdW-DF2's lattice (a = 5.016, b = 3.715, c = 7.040 Å), and is 6.9 Å thick, with its lowest 44% of atoms held and Ni outermost. In rev-vdW-DF2 it had the lowest surface energy, by only 1 to 3%, of 57 endings of 9 low-index faces that aren't polar, each in its smallest cell, at chemical potentials midway between those of the film's equilibria with its two neighbouring solids. In rev-vdW-DF2's tests of this slab with Cl, CO and an adatom, a finer k-mesh than the energies' moved an energy of adsorption by up to 0.007 eV (0.5%), a wider cell (where the site was the same) by 0.009 eV (0.7%), and more held layers by 0.07 eV (5.0%), where the percentages are of those energies' mean size. The film is taken to be this form of the crystal, though it may grow in another, or be amorphous.", "method": "Plane-wave PAW DFT in our DFT code. rev-vdW-DF2 made the structures and vibrations, from starts that learned potentials proposed, and r²SCAN+rVV10, optB88-vdW and RPBE are single points on those structures. optB88-vdW is close kin to rev-vdW-DF2, so their agreement shows little, and RPBE has no dispersion, so it binds large fragments too weakly. A star marks what is adsorbed. Each fragment is alone in its cell on a clean face, where a film that grows is crowded and rough. Energies are electronic, with no zero-point energy unless they say so. The slab is Ni48Si24, with its lowest 32 atoms held, in a cell of 1.05 nm² by 25 Å, with a dipole correction. Its k-mesh is 2×2 shifted for structures and 3×3 for energies, which are extrapolated from a Gaussian smearing of 0.2 eV. Each energy had a search for lower electronic states. rev-vdW-DF2's also tested for a magnet, and the other methods have spin only where it found one. Wavenumbers are with the slab held still, so by the reduced mass the stretch of a bond to one of its atoms is too low, by up to about half where that atom is much the lighter. Reactants and products are each at their lowest found, and apart, from runs that aren't among those timed here. Atoms count as bonded within 1.22 times the sum of their covalent radii plus 0.1 Å, and hollows of different stacking aren't told apart.", "search": "The learned potential PET-MAD began 18 scans and 40 guesses with the bonds half made, and refined the lowest, which it also tried at 24 other places. Another learned potential climbed from 32 copies of the lowest tops. DFT tried 2 of the lowest paths, and a lower one may exist. Moves between sites and conformers are taken to be faster than the step. One calculator jumped between all these structures, which is the likely cause of any warning on its trajectory's energy.", "known_errors": ["Against 15 barriers of small molecules on Ru, Rh, Ir and NiAl, derived from measurements (three are those of functionals that match molecular beams, one of them RPBE), the mean absolute error was 0.41 eV (46% of the mean size) in rev-vdW-DF2, 0.50 (55%) in r²SCAN+rVV10, 0.35 (39%) in optB88-vdW and 0.16 (18%) in RPBE. On average rev-vdW-DF2 put the 7 from the gas 0.56 eV (77%) too low, the 5 splittings on the surface 0.29 eV (31%) too low and the 3 recombinations 0.28 eV (22%) too high. In rev-vdW-DF2, 29 differences between them of over 0.2 eV (0.87 on average) were 58% off, and 86% had the right sign. So rev-vdW-DF2 missed our pass mark (0.2 eV and 25%, with differences under 50% off and 85% right in sign). RPBE met it. Trends between faces are barely tested. No measured case had a halogen, a precursor or a large ligand, or was on Mo or a silicide.", "A random 162 steps were searched again on PET-MAD alone, about three times as hard and from another seed. In rev-vdW-DF2 its top was over 0.1 eV lower (about 14% of a typical barrier) in 24, and that much higher in 11. Only 10 of the lower ones were converged saddles that lead to the products, and those were at most 0.5 eV lower.", "As a test of the program alone, VASP made r²SCAN+rVV10 single points on the same structures for 1099 steps of smaller fragments without spin. Its barriers differed from our DFT code's by a mean 0.004 eV (0.6% of their mean size), and by at most 0.03."], "outcome": "The top is a saddle that was converged on DFT's forces, with a negative curvature along its mode. DFT relaxations from its two sides gave the structures before and after it. Those could stop at 0.05 eV/Å, so either may be a shelf and no true minimum.", "top_above_the_reactants_eV": {"rev-vdW-DF2": 1.26, "r²SCAN+rVV10": 1.36, "optB88-vdW": 1.28, "RPBE": 1.38, "range": "0.12 eV, 9% of their mean size (0.10 eV without RPBE)"}, "reaction_energy_eV": {"rev-vdW-DF2": 0.87, "r²SCAN+rVV10": 0.98, "optB88-vdW": 0.84, "RPBE": 0.69, "range": "0.29 eV, 34% of their mean size (0.14 eV without RPBE)", "signs": "agree"}, "rates": {"about": "By transition-state theory, at kT/h over the highest in free energy of the top and the two sides, with no tunnelling, diffusion or count of equivalent paths. Where two fragments meet, a constant is per site, and is to be multiplied by both coverages. The adsorbate's atoms vibrate harmonically on a rigid slab, with imaginary modes and those under 50 cm⁻¹ raised to that, which understates the entropy of what is loosely bound.", "°C": [200, 300, 400], "forward": {"rev-vdW-DF2_zero_point_change_to_the_top_eV": -0.04, "rev-vdW-DF2_prefactor_over_the_top_at_300_°C_per_s": "4.5e+12", "log10_rate_constant_per_s": {"rev-vdW-DF2": [-0.4, 1.9, 3.6], "r²SCAN+rVV10": [-1.5, 1.0, 2.8], "optB88-vdW": [-0.6, 1.7, 3.4], "RPBE": [-1.7, 0.9, 2.7], "range": [1.3, 1.0, 0.9], "range_without_RPBE": [1.1, 0.9, 0.8]}}, "backward": {"rev-vdW-DF2_zero_point_change_to_the_top_eV": 0.01, "rev-vdW-DF2_prefactor_over_the_top_at_300_°C_per_s": "3.8e+11", "log10_rate_constant_per_s": {"rev-vdW-DF2": [7.4, 8.2, 8.7], "r²SCAN+rVV10": [7.5, 8.2, 8.7], "optB88-vdW": [6.8, 7.6, 8.2], "RPBE": [4.2, 5.5, 6.4], "range": [3.3, 2.7, 2.3], "range_without_RPBE": [0.7, 0.6, 0.5]}}}, "in_rev-vdW-DF2": {"apart": {"SiFN(CH3)2*": "N to 1 Ni; Si to 3 Ni", "SiN(CH3)2*": "Si to 3 Ni and 1 Si", "F*": "F to 1 Si"}, "along_the_path": {"before": {"eV_against_the_top_on_the_structures_mesh": -1.26, "parting_Si10–F11_Å": 1.63, "bonded": "N to 1 Ni; Si to 3 Ni"}, "top": {"eV_against_the_top_on_the_structures_mesh": 0.0, "parting_Si10–F11_Å": 2.38, "bonded": "N to 1 Ni; Si to 3 Ni and 1 Si; F to 1 Si"}, "after": {"eV_against_the_top_on_the_structures_mesh": -0.18, "parting_Si10–F11_Å": 3.56, "bonded": "N to 1 Ni; Si to 3 Ni and 1 Si; F to 1 Si"}}, "at_the_top": {"bonds_to_the_slab_Å": {"N5–Ni(s)": [2.03], "Si10–Ni(s)": [2.17, 2.28, 2.52], "Si10–Si(s)": [2.77], "F11–Si(s)": [1.76]}, "own_bonds_Å": {"C1–N5": 1.48, "N5–C6": 1.48, "N5–Si10": 1.82}, "bader_charge_e": -0.31, "bader_charges_e": {"C1": 0.29, "N5": -1.33, "C6": 0.31, "Si10": 1.12, "F11": -0.86}, "work_function_eV": {"clean": 4.95, "with_it": 4.2}, "d_band_centre_of_the_bonded_atoms_when_clean_eV": -1.52, "largest_move_of_a_slab_atom_Å": 0.29, "wavenumbers_cm-1": "136i 82 90 116 171 182 211 226 240 256 309 372 415 429 583 904 1011 1071 1110 1127 1218 1387 1412 1424 1429 1445 1449 2912 2915 2976 2980 3020 3101", "structure_Å": "C1 0.00 0.00 2.56; H2 1.08 -0.18 2.46; H3 -0.25 0.92 2.02; H4 -0.25 0.13 3.63; N5 -0.74 -1.16 2.01; C6 -0.52 -2.34 2.88; H7 0.57 -2.52 2.94; H8 -1.01 -3.22 2.47; H9 -0.90 -2.14 3.89; Si10 -2.28 -0.71 1.16; F11 -2.71 -3.05 1.16; Ni(s) -0.46 -1.47 0.02; Ni(s) -2.57 -1.06 -1.32; Si(s) -0.99 0.65 -0.90; Ni(s) -3.24 0.91 0.07; Si(s) -2.15 -3.19 -0.51"}}, "run_times": ["a search for a fragment's poses with the learned potential PET-MAD (83 atoms): 964 s on 16 vCPUs (Intel Xeon).", "a search for a step's saddles with the learned potential PET-MAD (83 atoms): 877 s on 16 vCPUs (AMD EPYC).", "rev-vdW-DF2 search for a saddle and its ends in our DFT code, with the learned potential PET-MAD choosing the steps (83 atoms): 912 s on 16 vCPUs (Intel Xeon).", "rev-vdW-DF2 relaxation of a slab in our DFT code (72 atoms): 23 s on 16 vCPUs (AMD EPYC).", "rev-vdW-DF2 single point on a slab in our DFT code, with a search for lower electronic states, 3 runs (72 to 83 atoms): 17 to 400 s each on 16 vCPUs (AMD EPYC, Intel Xeon).", "r²SCAN+rVV10 single point on a slab in our DFT code, with a search for lower electronic states, 2 runs (72 to 83 atoms): 100 to 225 s each on 16 vCPUs (AMD EPYC, Intel Xeon).", "optB88-vdW single point on a slab in our DFT code, with a search for lower electronic states, 2 runs (72 to 83 atoms): 37 to 131 s each on 16 vCPUs (AMD EPYC, Intel Xeon).", "RPBE single point on a slab in our DFT code, with a search for lower electronic states, 2 runs (72 to 83 atoms): 30 to 49 s each on 16 vCPUs (AMD EPYC, Intel Xeon).", "searches for saddles and their ends with a learned potential, and not DFT (83 atoms): 9 s on one shared H100.", "rev-vdW-DF2 force constants of an adsorbate by finite differences in our DFT code, 2 runs (83 atoms): 399 to 795 s each on 16 vCPUs (AMD EPYC, Intel Xeon)."]}